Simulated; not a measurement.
{"material": "amorphous BNbO₄ on Si", "family": "amorphous insulators on silicon, germanium and other cubic channels", "design": {"channel": "Si", "host": "B", "guest": "Nb", "share": 0.5, "nitrogen": 0}, "what": "one periodic stack of amorphous BNbO₄ and Si(001), with two interfaces", "formula": "Nb20B20O96Si88", "method": "A stack is periodic, with two abrupt interfaces on Si(001), and has no native oxide, interlayer, hydrogen or fixed charge. The insulator has just enough extra anions to take the electrons of the faces' cut bonds. The insulator was melted and quenched between the faces by the learned potential PET-MAD, with every mass set to 25 u, under restraints that keep the channel whole, its back bonds free of anions, the anions apart and the film unpolarised. Then r²SCAN relaxed it for up to about eight steps at one k-point, with the channel's inner planes held, and lined up the two sides by the potentials at their atoms. The insulator's edges are medians over 6 cells of the glass alone, which PET-MAD quenched and r²SCAN relaxed. They are from PBE0 with 1/ε∞ of exact exchange, in one snapshot of PET-MAD's zero-point and 300 K vibrations. The channel's edges are HSE06's at r²SCAN's lattice, with the valence edge raised as spin–orbit coupling raises r²SCAN's. The code is our DFT code, but for the channel's lattice and spin–orbit shift and the glass's ε∞, which are VASP's.", "check_against_measurements": {"summary": "This method failed its check, against internal photoemission from one group on 12 channels and photoemission from seven groups on silicon. Between channels, a change in the insulator's conduction edge over the channel's valence edge was 0.68 eV off (root mean square), where 0.5 was allowed and predicting no change gives 0.70. A change of insulator was 0.69 eV off for electrons, against 0.64, and 0.87 for holes, against 0.92. Without silica, both were about twice as far off as predicting no change. Against internal photoemission, the conduction edges of insulators other than silica lay 0.5 eV too low on silicon, on average, and 0.5 eV too high on germanium. Barriers for holes were 0.7 eV too high on average, and Al₂O₃'s and HfO₂'s on silicon 0.9 to 2.3 eV too high. Nine of the alloy channels weren't compared, SiGe among them. The channel's gap, which the barrier for electrons subtracts, is unchecked, as are the density, the permittivity and the bonds.", "properties": {}}, "caveats": ["The potential feels no long-range field, and it sets where the ions near the interface end up, and so the interface's dipole. Melting eight pairs again in r²SCAN moved their mean barriers by up to 0.7 eV, and the standard errors leave that out.", "A stack has a gap if r²SCAN gives it over 0.3 eV at its one k-point. The others are averaged in, and the mean is unsound if they are the majority.", "By our own rule, a cell is partly crystallised if its cations' strongest Bragg peak is over half a perfect crystal's. Glassy ones have 0.15 to 0.4 of it, and some lie between.", "The hybrid's gaps of these glasses can miss those of real films by about 2 eV either way. Silica's is 9.9 eV against a measured 8.9 (Afanas'ev and Stesmans, 2000)."], "this_stack": {"electron_barrier_ev": 0.525, "hole_barrier_ev": 4.376, "r2scan_gap_at_one_k_point_ev": 0.524}, "mean_of_all_stacks": {"electron_barrier_ev": 0.544, "hole_barrier_ev": 4.355, "percent_with_a_gap": 50.0}, "partly_crystallised": false, "strongest_bragg_peak_of_the_cations": 0.201, "mean_atom_of_the_channel_faces": {"bonds_to_insulator_anions": 2.062, "bonds_to_insulator_cations": 0.0, "bonds_along_the_face": 0.0, "share_with_under_four_bonds": 0.0}, "largest_force_left_ev_angstrom": 0.193, "quench_ps": 13.8, "structure_from_learned_potential": {"lattice_angstrom": [[10.88, 0.0, 0.0], [0.0, 10.88, 0.0], [0.0, 0.0, 32.655]], "sites_fractional": [["Si", 0.0107, 0.0168, 0.4198], ["Si", 0.2237, 0.2231, 0.4209], ["Si", 0.0142, 0.5233, 0.4098], ["Si", 0.2249, 0.7202, 0.4156], ["Si", 0.5112, 0.014, 0.4171], ["Si", 0.7135, 0.2211, 0.4162], ["Si", 0.5203, 0.5271, 0.4151], ["Si", 0.735, 0.7252, 0.4193], ["Si", 0.1255, 0.369, 0.3762], ["Si", 0.3693, 0.1234, 0.3768], ["Si", 0.1202, 0.8742, 0.3777], ["Si", 0.3746, 0.6265, 0.3738], ["Si", 0.6196, 0.3741, 0.3755], ["Si", 0.8685, 0.1213, 0.3767], ["Si", 0.6258, 0.8719, 0.3779], ["Si", 0.8691, 0.6287, 0.3719], ["Si", 0.9957, 0.2479, 0.3344], ["Si", 0.2473, 0.9969, 0.3346], ["Si", 0.9992, 0.7534, 0.333], ["Si", 0.2502, 0.496, 0.3337], ["Si", 0.4943, 0.2487, 0.3341], ["Si", 0.7482, 0.9957, 0.3341], ["Si", 0.5002, 0.7531, 0.3336], ["Si", 0.7475, 0.4956, 0.3329], ["Si", 0.125, 0.125, 0.2915], ["Si", 0.375, 0.375, 0.2915], ["Si", 0.125, 0.625, 0.2915], ["Si", 0.375, 0.875, 0.2915], ["Si", 0.625, 0.125, 0.2915], ["Si", 0.875, 0.375, 0.2915], ["Si", 0.625, 0.625, 0.2915], ["Si", 0.875, 0.875, 0.2915], ["Si", 0.0, 0.0, 0.2499], ["Si", 0.25, 0.25, 0.2499], ["Si", 0.0, 0.5, 0.2499], ["Si", 0.25, 0.75, 0.2499], ["Si", 0.5, 0.0, 0.2499], ["Si", 0.75, 0.25, 0.2499], ["Si", 0.5, 0.5, 0.2499], ["Si", 0.75, 0.75, 0.2499], ["Si", 0.125, 0.375, 0.2082], ["Si", 0.375, 0.125, 0.2082], ["Si", 0.125, 0.875, 0.2082], ["Si", 0.375, 0.625, 0.2082], ["Si", 0.625, 0.375, 0.2082], ["Si", 0.875, 0.125, 0.2082], ["Si", 0.625, 0.875, 0.2082], ["Si", 0.875, 0.625, 0.2082], ["Si", 0.0, 0.25, 0.1666], ["Si", 0.25, 0.0, 0.1666], ["Si", 0.0, 0.75, 0.1666], ["Si", 0.25, 0.5, 0.1666], ["Si", 0.5, 0.25, 0.1666], ["Si", 0.75, 0.0, 0.1666], ["Si", 0.5, 0.75, 0.1666], ["Si", 0.75, 0.5, 0.1666], ["Si", 0.125, 0.125, 0.1249], ["Si", 0.375, 0.375, 0.1249], ["Si", 0.125, 0.625, 0.1249], ["Si", 0.375, 0.875, 0.1249], ["Si", 0.625, 0.125, 0.1249], ["Si", 0.875, 0.375, 0.1249], ["Si", 0.625, 0.625, 0.1249], ["Si", 0.875, 0.875, 0.1249], ["Si", 0.0019, 0.9965, 0.0834], ["Si", 0.2511, 0.2499, 0.0818], ["Si", 0.001, 0.4979, 0.0838], ["Si", 0.2513, 0.7527, 0.0815], ["Si", 0.4905, 0.0066, 0.0821], ["Si", 0.7494, 0.2493, 0.0839], ["Si", 0.4937, 0.5046, 0.0841], ["Si", 0.7495, 0.7528, 0.0845], ["Si", 0.1219, 0.373, 0.0408], ["Si", 0.3763, 0.135, 0.0354], ["Si", 0.1254, 0.8769, 0.0389], ["Si", 0.3679, 0.6209, 0.0391], ["Si", 0.6195, 0.3758, 0.0456], ["Si", 0.8761, 0.1234, 0.0439], ["Si", 0.6112, 0.8698, 0.0452], ["Si", 0.8835, 0.6327, 0.0447], ["Si", 0.012, 0.2296, 0.0003], ["Si", 0.2217, 0.0284, 0.9975], ["Si", 0.0317, 0.718, 0.999], ["Si", 0.2403, 0.4947, 0.9964], ["Si", 0.4776, 0.3011, 0.9965], ["Si", 0.7417, 0.995, 0.0092], ["Si", 0.5253, 0.7165, 0.0007], ["Si", 0.7377, 0.5176, 0.0111], ["O", 0.7888, 0.8915, 0.6138], ["B", 0.7812, 0.099, 0.7267], ["O", 0.0734, 0.546, 0.5538], ["O", 0.8775, 0.266, 0.5892], ["O", 0.0606, 0.6815, 0.6825], ["O", 0.3713, 0.2221, 0.7095], ["B", 0.4195, 0.9449, 0.4966], ["Nb", 0.0279, 0.0446, 0.6857], ["O", 0.9311, 0.837, 0.8776], ["O", 0.2499, 0.6317, 0.813], ["O", 0.0172, 0.2746, 0.5], ["O", 0.6824, 0.1449, 0.5592], ["O", 0.4726, 0.5511, 0.5417], ["O", 0.6299, 0.621, 0.4298], ["Nb", 0.5692, 0.7097, 0.9011], ["O", 0.7446, 0.6883, 0.9163], ["B", 0.1393, 0.7911, 0.6962], ["O", 0.4534, 0.0406, 0.9267], ["O", 0.8069, 0.888, 0.9819], ["O", 0.6521, 0.1801, 0.8859], ["O", 0.6009, 0.9031, 0.7211], ["B", 0.6476, 0.4617, 0.8102], ["Nb", 0.9839, 0.4127, 0.5806], ["O", 0.2796, 0.7548, 0.4596], ["O", 0.3658, 0.3968, 0.9913], ["O", 0.6756, 0.0827, 0.6377], ["O", 0.5319, 0.84, 0.6531], ["O", 0.2065, 0.4581, 0.9444], ["O", 0.4507, 0.4767, 0.4551], ["O", 0.3562, 0.2823, 0.5455], ["O", 0.6977, 0.9699, 0.4966], ["O", 0.9475, 0.2842, 0.9579], ["O", 0.0832, 0.8943, 0.6719], ["O", 0.1216, 0.8044, 0.7392], ["B", 0.5181, 0.8507, 0.8171], ["O", 0.459, 0.4984, 0.6995], ["B", 0.0397, 0.8806, 0.7575], ["O", 0.4567, 0.0441, 0.5194], ["O", 0.4687, 0.3449, 0.8657], ["O", 0.9505, 0.0911, 0.6377], ["Nb", 0.4196, 0.4354, 0.5114], ["O", 0.1186, 0.6185, 0.4257], ["B", 0.285, 0.763, 0.5012], ["O", 0.9111, 0.5599, 0.8463], ["O", 0.5831, 0.2752, 0.6561], ["O", 0.9401, 0.4817, 0.4516], ["O", 0.2177, 0.69, 0.5268], ["O", 0.2645, 0.2657, 0.4664], ["B", 0.4354, 0.4154, 0.8328], ["O", 0.955, 0.9709, 0.4628], ["O", 0.5584, 0.3148, 0.5137], ["O", 0.8391, 0.2124, 0.7231], ["O", 0.7142, 0.4984, 0.7776], ["O", 0.5885, 0.5279, 0.9071], ["Nb", 0.5024, 0.3308, 0.7021], ["O", 0.9078, 0.3624, 0.7914], ["O", 0.2678, 0.7829, 0.6843], ["B", 0.1313, 0.4391, 0.9157], ["B", 0.3024, 0.1161, 0.7018], ["B", 0.8366, 0.7921, 0.5912], ["O", 0.9677, 0.4763, 0.6338], ["O", 0.7039, 0.4011, 0.8426], ["B", 0.3529, 0.9613, 0.9243], ["O", 0.4952, 0.7534, 0.953], ["O", 0.6078, 0.1232, 0.4302], ["Nb", 0.8279, 0.1021, 0.5918], ["Nb", 0.609, 0.361, 0.8996], ["O", 0.1823, 0.1309, 0.6905], ["Nb", 0.4252, 0.8417, 0.698], ["B", 0.8568, 0.9002, 0.793], ["Nb", 0.8362, 0.8992, 0.5019], ["O", 0.3606, 0.0054, 0.7054], ["O", 0.6505, 0.8886, 0.9112], ["B", 0.409, 0.5761, 0.7295], ["O", 0.317, 0.4287, 0.8211], ["Nb", 0.8957, 0.4052, 0.8506], ["O", 0.571, 0.937, 0.7942], ["B", 0.0553, 0.8568, 0.871], ["Nb", 0.5197, 0.1791, 0.5463], ["Nb", 0.6249, 0.0566, 0.9227], ["Nb", 0.9251, 0.0559, 0.8659], ["Nb", 0.8847, 0.3667, 0.4888], ["O", 0.4462, 0.6953, 0.7309], ["O", 0.5482, 0.2961, 0.9507], ["O", 0.2377, 0.4726, 0.5138], ["O", 0.9713, 0.8439, 0.7907], ["O", 0.8334, 0.0248, 0.9147], ["O", 0.6661, 0.0884, 0.978], ["O", 0.1846, 0.087, 0.5288], ["O", 0.4442, 0.9456, 0.4555], ["O", 0.8068, 0.3674, 0.9084], ["O", 0.8034, 0.7684, 0.4605], ["O", 0.8069, 0.4426, 0.9748], ["B", 0.5833, 0.1659, 0.6322], ["O", 0.8602, 0.4929, 0.7069], ["O", 0.0196, 0.9989, 0.7432], ["O", 0.8188, 0.0055, 0.6988], ["O", 0.7827, 0.7441, 0.6809], ["O", 0.3922, 0.8359, 0.8136], ["O", 0.8356, 0.7908, 0.5501], ["O", 0.8961, 0.0251, 0.5486], ["O", 0.4895, 0.1587, 0.6052], ["O", 0.6273, 0.3223, 0.7383], ["O", 0.3588, 0.8537, 0.5168], ["O", 0.8515, 0.4433, 0.5375], ["Nb", 0.3017, 0.7493, 0.854], ["O", 0.3275, 0.5198, 0.7551], ["O", 0.696, 0.0737, 0.7549], ["B", 0.6587, 0.9455, 0.762], ["O", 0.7672, 0.2761, 0.4595], ["Nb", 0.917, 0.6195, 0.6645], ["O", 0.9765, 0.7537, 0.9538], ["O", 0.3453, 0.8831, 0.8929], ["O", 0.4009, 0.6454, 0.8834], ["O", 0.951, 0.2156, 0.8585], ["O", 0.135, 0.6134, 0.9925], ["Nb", 0.7042, 0.8908, 0.6697], ["B", 0.2956, 0.5301, 0.7957], ["B", 0.1765, 0.5709, 0.5308], ["O", 0.5232, 0.4783, 0.8104], ["O", 0.0581, 0.4166, 0.8873], ["O", 0.7645, 0.8658, 0.7688], ["O", 0.6361, 0.6159, 0.9944], ["O", 0.0852, 0.98, 0.8668], ["O", 0.1166, 0.1199, 0.4282], ["O", 0.577, 0.776, 0.8466], ["O", 0.8423, 0.9988, 0.8201], ["B", 0.8559, 0.3641, 0.9475], ["O", 0.1161, 0.3102, 0.5752], ["O", 0.1142, 0.1286, 0.9845], ["Nb", 0.8366, 0.8275, 0.9275], ["Nb", 0.1928, 0.2421, 0.5234], ["Nb", 0.8071, 0.3798, 0.7453], ["O", 0.1346, 0.7639, 0.8715], ["O", 0.2673, 0.9643, 0.955], ["O", 0.8851, 0.6945, 0.6129]]}, "structure_after_r2scan": {"lattice_angstrom": [[10.88, 0.0, 0.0], [0.0, 10.88, 0.0], [0.0, 0.0, 32.655]], "sites_fractional": [["Si", 0.0176, 0.0164, 0.4168], ["Si", 0.2258, 0.2244, 0.4199], ["Si", 0.0168, 0.5267, 0.409], ["Si", 0.2256, 0.7229, 0.4147], ["Si", 0.5179, 0.0171, 0.4147], ["Si", 0.7218, 0.2212, 0.4158], ["Si", 0.5255, 0.5229, 0.4146], ["Si", 0.7351, 0.7248, 0.4158], ["Si", 0.1263, 0.3702, 0.3765], ["Si", 0.3717, 0.1257, 0.3765], ["Si", 0.1247, 0.8742, 0.3758], ["Si", 0.3759, 0.6241, 0.3751], ["Si", 0.6256, 0.3732, 0.3754], ["Si", 0.8723, 0.1208, 0.376], ["Si", 0.6279, 0.8734, 0.3763], ["Si", 0.8722, 0.6291, 0.3705], ["Si", 0.9974, 0.2493, 0.334], ["Si", 0.2502, 0.9991, 0.3337], ["Si", 0.0013, 0.7544, 0.332], ["Si", 0.2506, 0.4969, 0.3337], ["Si", 0.4971, 0.2501, 0.3337], ["Si", 0.7501, 0.997, 0.3332], ["Si", 0.4998, 0.7516, 0.3336], ["Si", 0.7489, 0.4963, 0.3322], ["Si", 0.125, 0.125, 0.2915], ["Si", 0.375, 0.375, 0.2915], ["Si", 0.125, 0.625, 0.2915], ["Si", 0.375, 0.875, 0.2915], ["Si", 0.625, 0.125, 0.2915], ["Si", 0.875, 0.375, 0.2915], ["Si", 0.625, 0.625, 0.2915], ["Si", 0.875, 0.875, 0.2915], ["Si", 0.0, 0.0, 0.2499], ["Si", 0.25, 0.25, 0.2499], ["Si", 0.0, 0.5, 0.2499], ["Si", 0.25, 0.75, 0.2499], ["Si", 0.5, 0.0, 0.2499], ["Si", 0.75, 0.25, 0.2499], ["Si", 0.5, 0.5, 0.2499], ["Si", 0.75, 0.75, 0.2499], ["Si", 0.125, 0.375, 0.2082], ["Si", 0.375, 0.125, 0.2082], ["Si", 0.125, 0.875, 0.2082], ["Si", 0.375, 0.625, 0.2082], ["Si", 0.625, 0.375, 0.2082], ["Si", 0.875, 0.125, 0.2082], ["Si", 0.625, 0.875, 0.2082], ["Si", 0.875, 0.625, 0.2082], ["Si", 0.0, 0.25, 0.1666], ["Si", 0.25, 0.0, 0.1666], ["Si", 0.0, 0.75, 0.1666], ["Si", 0.25, 0.5, 0.1666], ["Si", 0.5, 0.25, 0.1666], ["Si", 0.75, 0.0, 0.1666], ["Si", 0.5, 0.75, 0.1666], ["Si", 0.75, 0.5, 0.1666], ["Si", 0.125, 0.125, 0.1249], ["Si", 0.375, 0.375, 0.1249], ["Si", 0.125, 0.625, 0.1249], ["Si", 0.375, 0.875, 0.1249], ["Si", 0.625, 0.125, 0.1249], ["Si", 0.875, 0.375, 0.1249], ["Si", 0.625, 0.625, 0.1249], ["Si", 0.875, 0.875, 0.1249], ["Si", 0.0035, 0.9958, 0.0834], ["Si", 0.2521, 0.2494, 0.0816], ["Si", 0.0018, 0.4974, 0.0837], ["Si", 0.2524, 0.7525, 0.0816], ["Si", 0.492, 0.006, 0.0818], ["Si", 0.7505, 0.2486, 0.084], ["Si", 0.4957, 0.5033, 0.0843], ["Si", 0.7513, 0.7518, 0.0842], ["Si", 0.1236, 0.3731, 0.0406], ["Si", 0.379, 0.1362, 0.0346], ["Si", 0.1284, 0.8779, 0.0384], ["Si", 0.371, 0.6213, 0.0394], ["Si", 0.6228, 0.3763, 0.0454], ["Si", 0.8798, 0.125, 0.0439], ["Si", 0.6145, 0.8708, 0.0445], ["Si", 0.8866, 0.6327, 0.0438], ["Si", 0.0162, 0.2294, 0.0001], ["Si", 0.2251, 0.0296, 0.9971], ["Si", 0.0371, 0.7179, 0.9991], ["Si", 0.2434, 0.4947, 0.9969], ["Si", 0.4802, 0.3045, 0.9968], ["Si", 0.7476, 0.996, 0.0096], ["Si", 0.53, 0.7151, 0.0015], ["Si", 0.7409, 0.5172, 0.0109], ["O", 0.7997, 0.9015, 0.6118], ["B", 0.7927, 0.1009, 0.7236], ["O", 0.0875, 0.5484, 0.5484], ["O", 0.9006, 0.2614, 0.5789], ["O", 0.0723, 0.6751, 0.6782], ["O", 0.3773, 0.2097, 0.7173], ["B", 0.4335, 0.9456, 0.4941], ["Nb", 0.0418, 0.0378, 0.6824], ["O", 0.9444, 0.8404, 0.8779], ["O", 0.2635, 0.6417, 0.8108], ["O", 0.0326, 0.3001, 0.5031], ["O", 0.6928, 0.1196, 0.5679], ["O", 0.5049, 0.5493, 0.5428], ["O", 0.6313, 0.6221, 0.4283], ["Nb", 0.5745, 0.7168, 0.9019], ["O", 0.7499, 0.6926, 0.9152], ["B", 0.1507, 0.7828, 0.6927], ["O", 0.4591, 0.0457, 0.9283], ["O", 0.8136, 0.8918, 0.981], ["O", 0.6557, 0.1829, 0.8855], ["O", 0.6136, 0.8949, 0.7206], ["B", 0.6519, 0.4628, 0.8091], ["Nb", 0.9996, 0.417, 0.5754], ["O", 0.2764, 0.7692, 0.4584], ["O", 0.3708, 0.4014, 0.9888], ["O", 0.6334, 0.0545, 0.6496], ["O", 0.5407, 0.8208, 0.6536], ["O", 0.204, 0.4529, 0.9446], ["O", 0.4714, 0.4667, 0.4571], ["O", 0.3781, 0.276, 0.5444], ["O", 0.7152, 0.9799, 0.4935], ["O", 0.9514, 0.2853, 0.9576], ["O", 0.0974, 0.8884, 0.6684], ["O", 0.1301, 0.7949, 0.7355], ["B", 0.5292, 0.8566, 0.8168], ["O", 0.4615, 0.4892, 0.6996], ["B", 0.0512, 0.8727, 0.7545], ["O", 0.4729, 0.0453, 0.5165], ["O", 0.4743, 0.3494, 0.8657], ["O", 0.9689, 0.0875, 0.6332], ["Nb", 0.4496, 0.4319, 0.5138], ["O", 0.1197, 0.6218, 0.4264], ["B", 0.297, 0.7675, 0.4994], ["O", 0.913, 0.5616, 0.8446], ["O", 0.566, 0.2619, 0.6567], ["O", 0.9382, 0.4871, 0.4504], ["O", 0.2388, 0.6884, 0.5252], ["O", 0.268, 0.2674, 0.4656], ["B", 0.4403, 0.4211, 0.8336], ["O", 0.9658, 0.962, 0.4596], ["O", 0.5892, 0.3096, 0.521], ["O", 0.8464, 0.2167, 0.721], ["O", 0.7175, 0.4984, 0.7759], ["O", 0.5964, 0.5315, 0.9064], ["Nb", 0.503, 0.3215, 0.7048], ["O", 0.9128, 0.3671, 0.7899], ["O", 0.2802, 0.7732, 0.6821], ["B", 0.1313, 0.4369, 0.9153], ["B", 0.3128, 0.1048, 0.7049], ["B", 0.8479, 0.8022, 0.5892], ["O", 0.9646, 0.4792, 0.6279], ["O", 0.709, 0.4034, 0.8415], ["B", 0.3628, 0.9622, 0.9257], ["O", 0.4982, 0.7525, 0.9533], ["O", 0.613, 0.1259, 0.4294], ["Nb", 0.8605, 0.0976, 0.5845], ["Nb", 0.6144, 0.3651, 0.9002], ["O", 0.1961, 0.1211, 0.6901], ["Nb", 0.4357, 0.8305, 0.6979], ["B", 0.8726, 0.8982, 0.7916], ["Nb", 0.8451, 0.8929, 0.4969], ["O", 0.3713, 0.9945, 0.7069], ["O", 0.6542, 0.8929, 0.912], ["B", 0.4135, 0.5687, 0.7293], ["O", 0.3216, 0.4367, 0.8222], ["Nb", 0.8994, 0.4072, 0.8497], ["O", 0.5882, 0.9364, 0.793], ["B", 0.068, 0.8612, 0.871], ["Nb", 0.5353, 0.169, 0.5485], ["Nb", 0.6307, 0.0619, 0.9233], ["Nb", 0.9348, 0.0569, 0.8652], ["Nb", 0.8897, 0.3739, 0.4888], ["O", 0.4556, 0.6864, 0.7314], ["O", 0.5536, 0.2986, 0.9507], ["O", 0.2676, 0.4715, 0.5171], ["O", 0.9875, 0.8418, 0.7891], ["O", 0.839, 0.0256, 0.913], ["O", 0.6754, 0.0925, 0.9778], ["O", 0.1922, 0.0964, 0.5299], ["O", 0.4549, 0.9447, 0.4532], ["O", 0.812, 0.3681, 0.9073], ["O", 0.8027, 0.7649, 0.4581], ["O", 0.8061, 0.4418, 0.9737], ["B", 0.561, 0.1456, 0.6363], ["O", 0.8667, 0.4959, 0.7045], ["O", 0.0289, 0.9893, 0.7388], ["O", 0.8304, 0.0103, 0.6947], ["O", 0.7946, 0.7442, 0.6775], ["O", 0.4023, 0.8499, 0.8132], ["O", 0.842, 0.7981, 0.5482], ["O", 0.9257, 0.0224, 0.5421], ["O", 0.4816, 0.1443, 0.6045], ["O", 0.6351, 0.3193, 0.7378], ["O", 0.3751, 0.8545, 0.5151], ["O", 0.8571, 0.4566, 0.5365], ["Nb", 0.3164, 0.7557, 0.8532], ["O", 0.3293, 0.5157, 0.7546], ["O", 0.7094, 0.071, 0.7521], ["B", 0.6742, 0.9428, 0.7603], ["O", 0.78, 0.2726, 0.4593], ["Nb", 0.9237, 0.6228, 0.6608], ["O", 0.9809, 0.7539, 0.9535], ["O", 0.3641, 0.8804, 0.8946], ["O", 0.4106, 0.6451, 0.8815], ["O", 0.9554, 0.2163, 0.8559], ["O", 0.1425, 0.6164, 0.9904], ["Nb", 0.7073, 0.8931, 0.6681], ["B", 0.3023, 0.5348, 0.7954], ["B", 0.1987, 0.5701, 0.5295], ["O", 0.5276, 0.4805, 0.8096], ["O", 0.0603, 0.417, 0.8858], ["O", 0.7819, 0.8652, 0.7665], ["O", 0.6397, 0.6149, 0.9931], ["O", 0.0967, 0.985, 0.8663], ["O", 0.1198, 0.1207, 0.4283], ["O", 0.5834, 0.781, 0.8467], ["O", 0.8574, 0.9953, 0.8188], ["B", 0.8593, 0.3645, 0.947], ["O", 0.1389, 0.3221, 0.5765], ["O", 0.1175, 0.1289, 0.9829], ["Nb", 0.8447, 0.8309, 0.9273], ["Nb", 0.2091, 0.2504, 0.5234], ["Nb", 0.814, 0.3842, 0.7436], ["O", 0.1493, 0.7696, 0.8704], ["O", 0.2707, 0.9649, 0.9541], ["O", 0.9038, 0.7079, 0.6104]]}, "definitions": "The barrier for holes is the channel's valence edge less the insulator's, and that for electrons is the insulator's conduction edge less the channel's. By our own rule, the glass's valence edge passes over one filled level for every 20 anions, which in oxides usually puts it 0.2 to 0.7 eV under the highest, and with nitrogen can put it further. Its conduction edge passes over up to as many empty levels that are spread over fewer than ten atoms.", "run_times": ["r²SCAN and HSE06 on the channel's crystal in our DFT code (8 atoms): 26 s on 16 vCPUs (Intel Xeon).", "melt, quench and vibrations of the glass with PET-MAD, 6 runs (108 atoms): 1,906 to 2,306 s each on 4 vCPUs (AMD EPYC).", "r²SCAN relaxation of the glass in our DFT code, 6 runs (108 atoms): 277 to 721 s each on 16 vCPUs (AMD EPYC, Intel Xeon).", "levels of the glass in our DFT code, once with HSE06 and twice with dielectric-dependent PBE0, 6 runs (108 atoms): 418 to 646 s each on 16 vCPUs (AMD EPYC, Intel Xeon).", "melt and quench of the insulator on the channel with PET-MAD, 10 runs (224 atoms): 628 to 1,388 s each on 16 vCPUs (AMD EPYC, Intel Xeon).", "r²SCAN relaxation of the stack in our DFT code, 10 runs (224 atoms): 188 to 330 s each on 16 vCPUs (Intel Xeon)."]}